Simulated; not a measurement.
{"formula": "Fr4Sb2S5", "space_group": "Cm", "property": "electric field gradients and quadrupole couplings", "method": {"name": "r²SCAN+rVV10", "program": "dft", "known_error": "In our tests on 74 crystals, 83 quadrupole couplings of various elements lay typically 10% from the measured ones, and within 25% four times in five, though small ones can be far off."}, "notes": ["The gradients are for atoms at rest. Vzz is the tensor's principal value of largest size. A coupling is the size of eQVzz/h, for the isotope's tabulated quadrupole moment Q (Stone, IAEA, INDC(NDS)-0833, 2021). A site's number counts its element's sites in the structure's order.", "Spin–orbit coupling is left out, which can move the gradients at and beside Sb. In our tests it moved some heavy elements' by next to nothing, and Bi's in Bi₂Se₃ by over half.", "The remaining notes are on the crystal's structure and ground state.", "Nearly all the compounds of Fr from which the hull is built are copies of like elements' compounds, so a missing competing phase is likelier than usual.", "The gap in r²SCAN+rVV10 is typically 20 to 30% too narrow, by our tests."], "caution": "Some of these results are doubtful; see the notes after them.", "structure": {"cell": {"a": 11.469, "b": 8.261, "c": 9.76, "beta": 105.82}, "sites": [["Fr", "2a", 0, 0, 0], ["Fr", "2a", 0.1118, 0, 0.5679], ["Fr", "2a", 0.362, 0, 0.3372], ["Fr", "2a", 0.6895, 0, 0.6269], ["Sb", "2a", 0.4472, 0, 0.8642], ["Sb", "2a", 0.7205, 0, 0.2377], ["S", "2a", 0.6738, 0, 0.9732], ["S", "4b", 0.1071, 0.2744, 0.2842], ["S", "4b", 0.4296, 0.2185, 0.6991]], "relaxed_in": "r²SCAN+rVV10", "starting_structure": "a guess, made by putting other elements into another crystal's structure, with its cell estimated from like compounds, by learned potentials and a fit to DFT's volumes"}, "values": {"sites": {"Fr1": {"Vzz_1e21_V_per_m2": 24.3, "asymmetry": 0.29}, "Fr2": {"Vzz_1e21_V_per_m2": 11.0, "asymmetry": 0.16}, "Fr3": {"Vzz_1e21_V_per_m2": 18.6, "asymmetry": 0.82}, "Fr4": {"Vzz_1e21_V_per_m2": -3.54, "asymmetry": 0.72}, "Sb1": {"Vzz_1e21_V_per_m2": -30.1, "asymmetry": 0.52, "Vzz_axis": "at 55° to its shortest bond (to S)", "isotope": "121Sb", "quadrupole_coupling_size_MHz": 396, "highest_NQR_line_MHz": 113}, "Sb2": {"Vzz_1e21_V_per_m2": -28.9, "asymmetry": 0.55, "Vzz_axis": "at 57° to its shortest bond (to S)", "isotope": "121Sb", "quadrupole_coupling_size_MHz": 379, "highest_NQR_line_MHz": 108}, "S1": {"Vzz_1e21_V_per_m2": -13.2, "asymmetry": 0.82, "isotope": "33S", "quadrupole_coupling_size_MHz": 22.1, "highest_NQR_line_MHz": 12.2}, "S2": {"Vzz_1e21_V_per_m2": 15.3, "asymmetry": 0.14, "isotope": "33S", "quadrupole_coupling_size_MHz": 25.7, "highest_NQR_line_MHz": 12.9}, "S3": {"Vzz_1e21_V_per_m2": 15.0, "asymmetry": 0.2, "isotope": "33S", "quadrupole_coupling_size_MHz": 25.1, "highest_NQR_line_MHz": 12.6}}}, "ground_state": {"method": "r²SCAN+rVV10", "program": "dft", "energy_above_hull_meV_per_atom": 23, "magnetic_order": "none"}, "notes_on_the_results": {"notes": ["By Löwdin's projections, Sb1's p orbital along the axis of Vzz holds 1.12 electrons, and the two across it 0.76 each on average; Sb2's p orbital along the axis of Vzz holds 1.14 electrons, and the two across it 0.77 each on average. These counts move charge from anions to cations, so they compare only between sites with like neighbours, and to about 0.03 electron. In our tests such counts followed large changes of a gradient, but not always those of about 10%.", "We haven't compared a gradient at Fr1, Fr2, Fr3 and Fr4 with measurement, so the known error doesn't cover it.", "Where the asymmetry is near 1, Vzz's sign and axis say little."]}, "run_times": {"this_property": ["r²SCAN+rVV10 single point with electric field gradients (11 atoms, 96 k-points): 19 s on 16 vCPUs (Intel Xeon).", "r²SCAN+rVV10 single point (11 atoms, 96 k-points): 34 s on 16 vCPUs (Intel Xeon).", "Together these used 14 vCPU-minutes."]}}